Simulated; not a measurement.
{"formula": "AgAlSe2", "space_group": "R-3m", "property": "refractive index and optical absorption", "method": {"name": "r²SCAN by independent particles, moved to HSE06's gap, without excitons, local fields, phonons or spin–orbit coupling", "program": "dft", "known_error": "In our tests on 54 crystals with direct gaps over 1.2 eV, it missed the refractive index measured below the gap by 3% on average, while Abbe numbers were about a quarter too high, and absorption near the edge was often only half the measured."}, "notes": ["The onsets share the error of HSE06's gap. In our tests on 80 compounds of Cu or Ag, HSE06 missed the measured gap by 0.35 eV on average, and was usually too narrow.", "Coordinates of k are in the reciprocal axes of the conventional cell.", "The remaining notes are on the crystal's structure and ground state.", "r²SCAN puts Cu's and Ag's filled d levels too high, so such a compound's gap is typically 0.6 to 1.1 eV too narrow, and can close."], "structure": {"cell": {"a": 3.737, "c": 22.996}, "sites": [["Ag", "3a", 0, 0, 0], ["Al", "3b", 0, 0, 0.5], ["Se", "6c", 0, 0, 0.1075]], "relaxed_in": "r²SCAN", "starting_structure": "a calculated one from the Alexandria database"}, "values": {"refractive_index_at_long_wavelengths": 2.64, "electronic_permittivity": 6.95, "refractive_index_at_589_nm": 2.89, "refractive_index_at_589_nm_by_polarisation": {"across c": 2.8, "along c": 3.06}, "birefringence_at_long_wavelengths": 0.268, "birefringence_at_589_nm": 0.261, "abbe_number": null, "onset_of_direct_absorption_at_1_per_μm_eV": 2.21, "onset_above_band_gap_eV": 0.42, "onset_of_direct_absorption_at_10_per_μm_eV": 3.3, "direct_absorption_at_589_nm_per_μm": 0, "efficiency_of_an_ideal_solar_cell_0.5_μm_thick_by_direct_absorption_percent": 13.0}, "measured": ["Measured on AgAlSe2 (chalcopyrite, I-42d): refractive index 2.47."], "ground_state": {"method": "r²SCAN", "program": "dft", "energy_above_hull_meV_per_atom": 104, "magnetic_order": "none"}, "notes_on_the_results": {"notes": ["Every transition is moved up by 0.44 eV, which makes the least direct gap 2.19 eV, as in HSE06. The band gap in HSE06 is 1.78 eV, and without phonons nothing is absorbed between the two.", "The transition across r²SCAN's least direct gap, at a point near k = (0, 0.02, 0.04), is allowed: its Kane energy 2|p|²/m is 1.34 eV, as a mean over polarisations (2.0 across c and 0.00 along c). Another strong transition lies only 0.06 eV higher, and isn't counted.", "Some polarisation reaches 1 per μm at 2.19 eV, and at 2.81 eV all of them do, a spread of 0.61 eV. By axis, it is first reached at 2.19 eV across c and 2.81 eV along c.", "Up to 9 eV, the mean ε₂, smoothed by 0.1 eV, has peaks of 11 at 4.3 eV and 11 at 6.1 eV.", "The mean index rises by 0.1808 from 656 to 486 nm, for an Abbe number of 10.5, which doesn't count, since the crystal absorbs at or near those wavelengths.", "Sunlight (AM1.5G) offers 20.0 mA/cm² above the band gap of 1.78 eV, of which a film 500 nm thick on a mirror, with no reflection at its front, absorbs 9.6 by direct transitions. With only the radiative loss of a perfect absorber with that gap, a film's efficiency would be 13.0%. With so indirect a gap a real film also absorbs with a phonon's help, as silicon does, and could be far more efficient.", "The remaining notes are on the crystal's structure and ground state.", "The crystal lies 104 meV per atom above another structure of this formula, a measured one (COD 1509160) in space group I-42d."]}, "run_times": {"this_property": ["HSE06 single point with band energies (4 atoms, 196 k-points, bands at 5 k-points): 16 s on 16 vCPUs (AMD EPYC).", "r²SCAN single point with independent-particle optics (4 atoms, 242 k-points, 121-point k-mesh for the optics, 45 bands, k·p interpolation between the k-points): 18 s on 4 vCPUs (AMD EPYC).", "r²SCAN single point with independent-particle optics (4 atoms, 242 k-points, 1 k-point for the optics, 8 empty bands): 6 s on 4 vCPUs (AMD EPYC).", "Together these used 5.9 vCPU-minutes."]}}